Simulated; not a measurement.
{"formula": "Nb3Si(PO4)6", "space_group": "R3", "property": "piezoelectric response", "method": {"name": "PBEsol+U (U = 3.5 eV on Nb), from the Berry phases and stresses of strained cells, the Born charges and the vibrations at Γ, at 0 K", "program": "dft", "known_error": "In our tests of r²SCAN on three crystals like wurtzite, d₃₃ was 2 to 20% from the measured one, and a soft crystal's coefficients, or those whose electrons' and atoms' parts largely cancel, can be much further off; none of those tests was on a magnet or was in PBEsol+U."}, "notes": ["The remaining notes are on the crystal's structure and ground state.", "r²SCAN can choose the wrong magnetic order, or give one to a crystal that really has none."], "caution": "The crystal's structure or ground state is in some doubt; see the notes after the results.", "structure": {"cell": {"a": 8.557, "c": 21.69}, "sites": [["Nb", "3a", 0, 0, 0], ["Nb", "3a", 0, 0, 0.2176], ["Nb", "3a", 0, 0, 0.498], ["Si", "3a", 0, 0, 0.7158], ["P", "9b", 0.0527, 0.3614, 0.7754], ["P", "9b", 0.0632, 0.6719, 0.2794], ["O", "9b", 0.0081, 0.1917, 0.0528], ["O", "9b", 0.036, 0.8389, 0.5542], ["O", "9b", 0.0172, 0.1726, 0.7645], ["O", "9b", 0.061, 0.8472, 0.2718], ["O", "9b", 0.153, 0.4629, 0.1175], ["O", "9b", 0.1505, 0.684, 0.6185], ["O", "9b", 0.1692, 0.4439, 0.8325], ["O", "9b", 0.1711, 0.6834, 0.3363]], "relaxed_in": "r²SCAN", "starting_structure": "a guess, made by putting other elements into another crystal's structure, and relaxing or resizing it with learned potentials"}, "values": {"largest_longitudinal_e_C_per_m2": null, "largest_longitudinal_d_pC_per_N": null, "largest_shear_d_pC_per_N": null, "size_of_hydrostatic_d_pC_per_N": null, "largest_longitudinal_g_mV_m_per_N": null, "largest_thickness_coupling_k2_percent": null, "largest_shear_thickness_coupling_k2_percent": null, "largest_clamped_film_e31f_C_per_m2": null, "largest_harvesting_figure_GPa": null, "e_C_per_m2": null, "d_pC_per_N": null}, "ground_state": {"method": "r²SCAN", "program": "dft", "energy_above_hull_meV_per_atom": 3, "magnetic_order": "ferromagnetic", "kind_of_order_is_decided_in_this_method": false}, "notes_on_the_results": {"notes": ["No reliable coefficients were found. In r²SCAN the gap is under 0.3 eV, so the crystal was relaxed again in PBEsol+U, with a U of 3.5 eV on Nb. These results are for that crystal, and the structure that is given is the one from which it began. The new cell is 0.8% larger, and its gap on the k-mesh is 1.38 eV. A vibration at Γ is imaginary, at 275i cm⁻¹, so in PBEsol+U the crystal would distort, unless zero-point motion or heat holds it. The response to a strain is given only at a minimum. That vibration's kinetic energy is 90% O.", "The remaining notes are on the crystal's structure and ground state.", "The magnetic order is undecided, since the lowest states are too close to rank with confidence. The spins lie 8.6 Å or more apart and hardly couple, so they would be paramagnetic at all but the lowest temperatures.", "Without a U, the gap in r²SCAN of a compound with moments on an open d shell can be several times too narrow."]}, "run_times": {"this_property": ["PBEsol+U single point, 2 runs (34 atoms, 3×3×3 k-mesh, spin-polarised): 22 to 46 s each on 4 vCPUs (Intel Xeon).", "PBEsol+U single point (34 atoms, 98 k-points, spin-polarised): 15 s on 16 vCPUs (AMD EPYC).", "PBEsol+U search for the lowest filling of the orbitals (34 atoms, 9 k-points, spin-polarised, light settings): 3.1 min on 4 vCPUs (Intel Xeon).", "PBEsol+U relaxation (34 atoms, 3×3×3 k-mesh, spin-polarised, 9 steps): 46 s on 16 vCPUs (Intel Xeon).", "PBEsol+U single point with band energies, 2 runs (34 atoms, 98 k-points, spin-polarised): 24 s (bands at 27 k-points) and 71 s (bands at 44 k-points) on 16 vCPUs.", "PBEsol+U DFPT Γ-point phonons, permittivity and Born charges with their ground state (34 atoms, 4×4×4 k-mesh, 4×4×4 k-mesh for the field's response in a reduced basis, spin-polarised): 65 min on 32 vCPUs (AMD EPYC).", "Together these used 36 vCPU-hours."]}}